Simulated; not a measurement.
{"formula": "CaNiZn", "space_group": "Pnma", "property": "relaxed structure and formation energy", "method": {"name": "r²SCAN", "program": "dft", "known_error": "On alloys and other crystals with few anions or none in our tests, it missed measured formation enthalpies by 0.05 eV per atom and volumes by 1.5% on average. Its competing phases and elements may have used any of our builds. Put on one zero, their energies agreed within 0.13 meV per atom in nine of ten, but about one magnetic run in fifty ended in another state."}, "notes": ["A learned potential took the relaxation's first steps, and DFT finished it. No distortion of lower symmetry was looked for, except any that an order of spins or orbitals brings, so the crystal may be unstable against one.", "The hull is built from a list of measured and predicted phases of these elements, in the same method. Most of those were relaxed by a learned potential and then loosely by DFT, which in a few left the potential's cell as it was.", "In our tests the cohesive energies of 22 transition metals missed by 0.4 eV per atom on average, and a compound carries its elements' errors in proportion.", "The states at the Fermi level are averaged over about 0.1 eV.", "The formation energy is relative to fcc Ca, ferromagnetic fcc Ni and hcp Zn.", "Our list of phases has no other structure of this formula, so none was compared."], "structure": {"cell": {"a": 7.045, "b": 4.301, "c": 7.194}, "sites": [["Ca", "4c", 0.0098, 0.25, 0.1935], ["Ni", "4c", 0.3169, 0.25, 0.9108], ["Zn", "4c", 0.1764, 0.25, 0.5873]], "relaxed_in": "r²SCAN", "before_relaxation": {"source": "a calculated one from the Alexandria database", "space_group": "Pnma", "cell": {"a": 7.065, "b": 4.369, "c": 7.296}, "sites": [["Ca", "4c", 0.0092, 0.25, 0.1944], ["Ni", "4c", 0.3128, 0.25, 0.9105], ["Zn", "4c", 0.1771, 0.25, 0.5871]]}}, "values": {"formation_energy_eV_per_atom": -0.209, "energy_above_hull_meV_per_atom": 35, "cohesive_energy_eV_per_atom": 2.94, "band_gap_eV": 0.0, "states_at_fermi_level_per_eV_per_atom": 0.44, "unenhanced_sommerfeld_coefficient_mJ_per_K2_per_mol_of_atoms": 1.04, "density_g_per_cm3": 5.0, "volume_Å3_per_atom": 18.17, "magnetic_order": "none", "dimensions_of_bonding": 3, "is_polar": false, "nearest_neighbours_Å": {"Ni–Zn": 2.5, "Ca–Ni": 2.93}, "neighbours": {"Ca": "6 Ni at 2.93 to 3.24 Å, 6 Zn at 2.97 to 3.18 Å and 4 Ca (2 at 3.52 and 2 at 3.62 Å)", "Ni": "4 Zn (2 at 2.50 and 2 at 2.53 Å) and 6 Ca at 2.93 to 3.24 Å", "Zn": "4 Ni (2 at 2.50 and 2 at 2.53 Å) and 6 Ca at 2.97 to 3.18 Å"}, "shortest_distances_of_other_pairs_Å": {"Zn–Zn": 3.52, "Ni–Ni": 3.6}, "lowest_mixture_of_other_formulas": [{"formula": "Ca2Ni2Zn3", "space_group": "C2/m", "share_of_atoms": 0.583, "formation_energy_eV_per_atom": -0.274, "structure_is_from": "OQMD"}, {"formula": "Ca2Ni2Zn", "space_group": "Immm", "share_of_atoms": 0.417, "formation_energy_eV_per_atom": -0.2, "structure_is_from": "OQMD"}], "energy_above_that_mixture_meV_per_atom": 35}, "notes_on_the_results": {"notes": ["The relaxed crystal is itself among the listed phases, one built by analogy with a form of CaPdZn.", "No lower state came from starting with parallel or opposed spins."]}, "run_times": {"relaxation_and_ground_state": ["The learned potential PET-OMat, first guess at the structure, which DFT may not use (12 atoms): 10 s on 4 vCPUs (AMD EPYC).", "r²SCAN single point, 8 runs (12 atoms): from 18 s (48 k-points, spin-polarised) to 40 s (160 k-points, spin-polarised, light settings) on 4 vCPUs (Intel Xeon), summing to 4.0 min.", "r²SCAN single point, 3 runs (spin-polarised, light settings): from 11 s (12 atoms, 160 k-points) to 18 s (24 atoms, 80 k-points) on 16 vCPUs, summing to 46 s.", "r²SCAN relaxation (12 atoms, 200 k-points, 6 steps): 22 s on 16 vCPUs (Intel Xeon).", "r²SCAN single point with band energies (12 atoms, 192 k-points, bands at 198 k-points): 15 s on 16 vCPUs (Intel Xeon).", "Together these used 39 vCPU-minutes."]}}